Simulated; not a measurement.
{"formula": "Mg2AsPO7", "space_group": "Cm", "property": "relaxed structure and formation energy", "method": {"name": "r²SCAN", "program": "dft", "known_error": "On oxides and halides in our tests, it missed measured formation enthalpies by 0.07 eV per atom and volumes by 1% on average. Its competing phases and elements may have used any of our builds. Put on one zero, their energies agreed within 0.13 meV per atom in nine of ten, but about one magnetic run in fifty ended in another state."}, "notes": ["A learned potential took the relaxation's first steps, and DFT finished it. No distortion of lower symmetry was looked for, except any that an order of spins or orbitals brings, so the crystal may be unstable against one.", "The hull is built from a list of measured and predicted phases of these elements, in the same method. Most of those were relaxed by a learned potential and then loosely by DFT, which in a few left the potential's cell as it was.", "A label such as O1 counts that element's sites, in the structure's order.", "Our list of phases has no other structure of this formula, so none was compared.", "The gap in r²SCAN is typically 20 to 30% too narrow, by our tests."], "values": {"formation_energy_eV_per_atom": -2.404, "energy_above_hull_meV_per_atom": 7, "cohesive_energy_eV_per_atom": 5.09, "band_gap_eV": 4.99, "gap_is_direct": false, "least_direct_gap_eV": 5.2, "density_g_per_cm3": 3.59, "volume_Å3_per_atom": 11.2, "magnetic_order": "none", "dimensions_of_bonding": 3, "is_polar": true, "nearest_neighbours_Å": {"P–O": 1.53, "As–O": 1.66, "Mg–O": 2.02}, "neighbours": {"Mg": "6 O at 2.02 to 2.33 Å", "As": "4 O (1 at 1.66, 2 at 1.67 and 1 at 1.73 Å) [AsO₄ tetrahedron, angles 102 to 116°]", "P": "4 O (2 at 1.53, 1 at 1.54 and 1 at 1.57 Å)", "O1 and O5": "1 As at 1.66 to 1.67 Å and 2 Mg at 2.02 to 2.14 Å", "O2": "1 P at 1.57 Å and 1 As at 1.73 Å (P–O–As 165°)", "O3": "1 P at 1.54 Å and 2 Mg at 2.13 Å", "O4": "1 P at 1.53 Å and 2 Mg at 2.07 and 2.33 Å"}, "shortest_distances_of_other_pairs_Å": {"Mg–Mg": 3.19}, "lowest_mixture_of_other_formulas": [{"formula": "Mg3(PO4)2", "space_group": "P2_1/c", "share_of_atoms": 0.591, "formation_energy_eV_per_atom": -2.855, "structure_is_from": "the Materials Project"}, {"formula": "MgAs2O6", "space_group": "P-31m", "share_of_atoms": 0.409, "formation_energy_eV_per_atom": -1.771, "structure_is_by_analogy": true}], "energy_above_that_mixture_meV_per_atom": 7}, "structure": {"cell": {"a": 6.47, "b": 8.403, "c": 4.658, "beta": 103.44}, "sites": [["Mg", "4b", 0, 0.1895, 0], ["As", "2a", 0.2641, 0, 0.6014], ["P", "2a", 0.7204, 0, 0.4131], ["O", "2a", 0.1172, 0, 0.2572], ["O", "2a", 0.5204, 0, 0.5487], ["O", "2a", 0.8999, 0, 0.6963], ["O", "4b", 0.2201, 0.35, 0.2286], ["O", "4b", 0.2612, 0.1672, 0.7937]], "relaxed_in": "r²SCAN", "before_relaxation": {"source": "a calculated one from the Open Quantum Materials Database", "space_group": "Cm", "cell": {"a": 6.349, "b": 8.391, "c": 4.671, "beta": 102.65}, "sites": [["Mg", "4b", 0, 0.1906, 0], ["As", "2a", 0.2537, 0, 0.6006], ["P", "2a", 0.7218, 0, 0.4115], ["O", "2a", 0.1229, 0, 0.2443], ["O", "2a", 0.5272, 0, 0.5656], ["O", "2a", 0.9118, 0, 0.6878], ["O", "4b", 0.2224, 0.3492, 0.2263], ["O", "4b", 0.2588, 0.1731, 0.789]]}}, "notes_on_the_results": {"notes": ["Through its 6 O, Mg shares edges with 3 Mg, and corners with 3 As and 3 P. Through its 4 O, As shares corners with 6 Mg and 1 P. Through its 4 O, P shares corners with 6 Mg and 1 As.", "The formation energy is relative to hcp Mg, black As (not its usual form), black P (measured enthalpies usually start from red P or else from white P, which lies higher) and O₂ molecules.", "No moments survive from a start with parallel spins.", "The band gap is indirect, from the zone-boundary point k = (0, 0, 0.5) to Γ. The least direct gap lies at Γ. Here k is in the reciprocal axes of the conventional cell."]}, "run_times": {"relaxation_and_ground_state": ["The learned potential PET-MAD, first guess at the structure, which DFT may not use (11 atoms): 16 s on 4 vCPUs (Intel Xeon).", "r²SCAN single point, 2 runs (11 atoms): 17 s (80 k-points, spin-polarised) and 17 s (324 k-points) on 4 vCPUs (AMD EPYC).", "r²SCAN relaxation (11 atoms, 80 k-points, 7 steps): 20 s on 4 vCPUs (AMD EPYC).", "r²SCAN single point with band energies, 2 runs (11 atoms, 80 k-points): 11 s (bands at 21 k-points) and 21 s (bands at 146 k-points) on 4 vCPUs (AMD EPYC).", "Together these used 6.8 vCPU-minutes."]}}